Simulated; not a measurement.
{"material": "P2₁3 CoSi(100) on P6/mmm BaAg₅(10-10)", "family": "joints between two conductors", "design": {"substrate": "BaAg5", "film": "CoSi", "fit": 1}, "method": "One abrupt interface between two stoichiometric slabs in vacuum, at 0 K, with the film strained to the substrate. Indices are on the axes of each space group's standard setting. Each crystal was relaxed beforehand in r²SCAN+rVV10 in VASP. The learned potential PET-MAD ranked its faces and endings, and with D3 chose the arrangement, and but for magnetic metals and some other magnets set the film's thinning and inner displacements and each slab's far face, which DFT holds as they are. r²SCAN+rVV10 in our DFT code (PAW, 480 eV, dipole correction) relaxed up to 6 Å on each side of the interface, and the same atoms of each slab alone, for up to three pairs of endings. The values are those of the pair with the highest work of separation less the cost of its two cuts, which is the potential's less what the bare slabs gain in DFT.", "check_against_measurements": {"summary": "The works were compared with published values for 30 pairs. The 6 pairs of solid elements, whose values rest on estimated surface energies, were 0.27 J/m² off (root mean square), but the 24 of a metal on a carbide, nitride or boride, mostly measured as liquid drops and then raised by 28% (the median by which the solid metals' calculated surface energies exceed their liquids' measured surface tensions), were 1.3 J/m² too high on average, and their differences hardly beat predicting none (1.15 against 1.26 J/m²). The work functions of 41 faces, nearly all of elements, were 0.31 eV off, and 0.11 eV too low on average. Works between other compounds, and the distance, are unchecked. About a fifth of the library was added after this comparison: most of its magnets, ordered alloys and semimetals, every crystal of over 24 atoms, and those with Pr, Nd or a noble gas.", "properties": {"work of separation": {"bar": "missed, with an error in a change of 1.18 J/m², against a bar of 0.45 and 1.44 for predicting no change", "least_change_taken_as_resolved": "1.45 J/m²"}, "contact potential": {"bar": "missed, with an error in a change of 0.41 eV, against a bar of 0.30 and 0.82 for predicting no change", "least_change_taken_as_resolved": "0.45 eV"}}}, "warnings": ["Nothing tests how far the two crystals would react in time, or whether this interface could be grown. Other faces, endings or oxygen contents can give very different values."], "substrate": {"formula": "BaAg5", "space_group": "P6/mmm", "lattice_lengths_A": [5.825, 5.825, 4.541], "face": "(10-10)", "cells_in_the_ending": 1, "outer_planes_before_relaxing": "Ag, Ag₂ at 0.8 Å, Ag at 1.7 Å", "on_the_relaxed_bare_face": "each element's outermost atom lies at a depth of 0.0 Å for Ag and 3.2 Å for Ba", "bare_work_function_eV": 4.16}, "film": {"formula": "CoSi", "space_group": "P2_13", "lattice_lengths_A": [4.376, 4.376, 4.376], "face": "(100)", "cells_in_the_ending": 1, "outer_planes_before_relaxing": "CoSi, CoSi at 0.9 Å, CoSi at 2.2 Å", "on_the_relaxed_bare_face": "each element's outermost atom lies at a depth of 0.0 Å for Si and 0.0 Å for Co", "note": "The lattice lengths are the unstrained crystal's, and the bare levels the strained film's.", "bare_work_function_eV": 4.58}, "fit": "4 cells of CoSi(100) on 3 of BaAg₅(10-10), with [010] along [0001], in 79.3 Å² and 150 atoms; the film is strained by +3.8% and −0.2% in the plane and −1.0% along its normal", "values": {"work_of_separation_J_per_m2": 1.9, "shortest_distance_across_A": 2.47, "contact_potential_eV": 0.42}, "standard_errors": {}, "definitions": {"work_of_separation_J_per_m2": "The energy to part the interface into two relaxed slabs, with the film still strained.", "shortest_distance_across_A": "The shortest distance between an atom of the substrate and one of the film.", "contact_potential_eV": "The film's work function less the substrate's, on the bare faces that join."}, "search": ["the learned potential PET-MAD, with D3's dispersion, relaxed 32 placings of 2 pairs of endings, and has a work of separation of 2.13 J/m² for this one", "BaAg₅ ends, before relaxing and in one cell of its face, in Ag, Ag₂ at 0.8 Å, Ag at 1.7 Å", "CoSi ends, before relaxing and in one cell of its face, in CoSi, CoSi at 0.9 Å, CoSi at 2.2 Å", "CoSi is chiral, and the search may have laid it in either hand"], "other_endings": ["in the same DFT with BaAg₅ ending in BaAg, Ag at 1.7 Å, Ag₂ at 2.5 Å, which ranks 0.07 J/m² behind: contact potential +1.79 eV and work of separation 1.84 J/m², with a bare work function of 2.78 eV for BaAg₅ and Si–Ag nearest across (its joined cell's furthest atom, of Ag, moved 0.43 Å)"], "bonding": "shortest distance across 2.47 Å (Si–Ag, the film's atom first); contacts within 1.17 times their covalent radii and 0.7 Å of both atoms' shortest: Si–Ag 13.9 per nm² at 2.47–2.82 Å, Co–Ag 20.2 per nm² at 2.51–3.15 Å", "structure": {"cell_A": [[4.541, 0.0, 0.0], [0.0, 17.475, 0.0], [0.0, 0.0, 40.32]], "symbols": "Ba Ag Ag Ag Ag Ag Ba Ag Ag Ag Ag Ag Ba Ag Ag Ag Ag Ag Ba Ag Ag Ag Ag Ag Ba Ag Ag Ag Ag Ag Ba Ag Ag Ag Ag Ag Ba Ag Ag Ag Ag Ag Ba Ag Ag Ag Ag Ag Ba Ag Ag Ag Ag Ag Co Si Si Co Co Si Si Co Co Si Si Co Co Si Si Co Co Si Si Co Co Si Si Co Co Si Si Co Co Si Si Co Co Si Si Co Co Si Si Co Co Si Si Co Co Si Si Co Co Si Si Co Co Si Si Co Co Si Si Co Co Si Si Co Co Si Si Co Co Si Si Co Co Si Si Co Co Si Si Co Co Si Si Co Co Si Si Co Co Si Si Co Co Si Si Co", "substrate_atoms": 54, "positions_from_the_learned_potential_A": [[0.0, 2.91, 6.95], [2.27, 17.47, 7.11], [4.54, 0.0, 8.77], [2.27, 1.48, 9.54], [2.27, 4.35, 9.55], [4.54, 2.91, 10.35], [0.0, 0.0, 12.06], [2.27, 2.91, 12.06], [0.0, 2.91, 13.74], [2.27, 4.37, 14.58], [2.27, 1.46, 14.58], [0.0, 5.82, 15.42], [0.05, 2.94, 17.01], [2.28, 0.07, 17.1], [0.0, 17.47, 18.84], [2.33, 1.23, 19.91], [2.26, 4.24, 19.56], [0.07, 2.6, 20.1], [0.0, 8.74, 6.95], [2.27, 5.82, 7.11], [4.54, 5.83, 8.77], [2.27, 7.3, 9.54], [2.27, 10.17, 9.55], [4.54, 8.74, 10.35], [0.0, 5.82, 12.06], [2.27, 8.74, 12.06], [0.0, 8.74, 13.74], [2.27, 10.19, 14.58], [2.27, 7.28, 14.58], [0.0, 11.65, 15.42], [0.09, 8.71, 16.97], [2.27, 5.84, 17.19], [4.47, 5.75, 19.08], [2.09, 7.22, 19.75], [2.06, 10.49, 20.14], [4.26, 8.97, 19.91], [0.0, 14.56, 6.95], [2.27, 11.65, 7.11], [4.54, 11.65, 8.77], [2.27, 13.13, 9.54], [2.27, 16.0, 9.55], [4.54, 14.56, 10.35], [0.0, 11.65, 12.06], [2.27, 14.56, 12.06], [0.0, 14.56, 13.74], [2.27, 16.02, 14.58], [2.27, 13.11, 14.58], [0.0, 17.47, 15.42], [4.52, 14.54, 17.02], [2.25, 11.59, 17.18], [4.41, 11.73, 19.03], [2.17, 13.26, 19.47], [2.2, 15.99, 19.43], [4.44, 14.72, 20.32], [2.0, 2.04, 33.31], [4.29, 1.24, 33.37], [1.94, 17.33, 32.72], [4.26, 3.38, 32.52], [3.32, 1.14, 31.25], [1.1, 2.03, 31.26], [3.36, 3.39, 30.45], [1.03, 17.38, 30.38], [1.99, 2.09, 29.14], [4.2, 1.21, 29.11], [1.92, 17.32, 28.29], [4.26, 3.33, 28.25], [3.3, 1.14, 26.99], [1.1, 2.03, 26.95], [3.36, 3.39, 26.14], [1.02, 17.38, 26.08], [1.98, 2.09, 24.85], [4.19, 1.2, 24.78], [1.89, 17.32, 23.94], [4.22, 3.32, 23.96], [3.27, 1.18, 22.69], [1.06, 2.02, 22.56], [3.16, 3.45, 21.9], [0.96, 17.32, 21.81], [2.0, 15.15, 33.31], [4.29, 14.35, 33.37], [1.94, 12.96, 32.72], [4.26, 16.48, 32.52], [3.32, 14.25, 31.25], [1.1, 15.14, 31.26], [3.36, 16.5, 30.45], [1.03, 13.02, 30.38], [1.99, 15.2, 29.14], [4.2, 14.31, 29.11], [1.92, 12.96, 28.29], [4.26, 16.43, 28.25], [3.3, 14.25, 26.99], [1.1, 15.14, 26.95], [3.37, 16.5, 26.13], [1.03, 13.01, 26.09], [2.0, 15.2, 24.85], [4.21, 14.31, 24.79], [1.93, 12.93, 23.96], [4.24, 16.43, 23.93], [3.29, 14.28, 22.73], [1.12, 15.13, 22.58], [3.25, 16.53, 21.8], [1.04, 12.93, 21.88], [2.0, 10.78, 33.31], [4.29, 9.98, 33.37], [1.94, 8.59, 32.72], [4.26, 12.12, 32.52], [3.32, 9.88, 31.25], [1.1, 10.77, 31.26], [3.36, 12.13, 30.45], [1.03, 8.65, 30.38], [1.99, 10.83, 29.14], [4.2, 9.94, 29.11], [1.92, 8.59, 28.29], [4.26, 12.07, 28.25], [3.3, 9.88, 26.99], [1.1, 10.77, 26.95], [3.37, 12.13, 26.14], [1.03, 8.65, 26.1], [2.01, 10.83, 24.87], [4.22, 9.95, 24.8], [1.97, 8.59, 24.02], [4.26, 12.06, 23.96], [3.33, 9.92, 22.73], [1.09, 10.76, 22.6], [3.34, 12.15, 21.79], [1.12, 8.58, 21.95], [2.0, 6.41, 33.31], [4.29, 5.61, 33.37], [1.94, 4.22, 32.72], [4.26, 7.75, 32.52], [3.32, 5.51, 31.25], [1.1, 6.4, 31.26], [3.36, 7.76, 30.45], [1.03, 4.28, 30.38], [1.99, 6.46, 29.14], [4.2, 5.57, 29.11], [1.92, 4.22, 28.29], [4.26, 7.7, 28.25], [3.3, 5.51, 26.99], [1.1, 6.4, 26.95], [3.38, 7.75, 26.15], [1.02, 4.27, 26.1], [2.0, 6.46, 24.88], [4.2, 5.57, 24.8], [1.88, 4.23, 23.99], [4.28, 7.69, 24.0], [3.28, 5.56, 22.74], [1.07, 6.4, 22.54], [3.33, 7.74, 21.92], [0.96, 4.26, 21.92]], "relaxed_positions_A": [[0.0, 2.91, 6.95], [2.27, 17.47, 7.11], [4.54, 0.0, 8.77], [2.27, 1.48, 9.54], [2.27, 4.35, 9.55], [4.54, 2.91, 10.35], [0.0, 0.0, 12.06], [2.27, 2.91, 12.06], [0.0, 2.91, 13.74], [2.27, 4.37, 14.58], [2.27, 1.46, 14.58], [0.0, 5.82, 15.42], [0.13, 2.95, 17.07], [2.29, 0.06, 17.09], [0.0, 17.48, 18.85], [2.3, 1.2, 19.93], [2.24, 4.29, 19.62], [0.03, 2.6, 20.15], [0.0, 8.74, 6.95], [2.27, 5.82, 7.11], [4.54, 5.83, 8.77], [2.27, 7.3, 9.54], [2.27, 10.17, 9.55], [4.54, 8.74, 10.35], [0.0, 5.82, 12.06], [2.27, 8.74, 12.06], [0.0, 8.74, 13.74], [2.27, 10.19, 14.58], [2.27, 7.28, 14.58], [0.0, 11.65, 15.42], [0.15, 8.71, 17.01], [2.28, 5.83, 17.18], [4.46, 5.78, 19.04], [2.07, 7.28, 19.71], [2.02, 10.51, 20.19], [4.22, 8.99, 19.95], [0.0, 14.56, 6.95], [2.27, 11.65, 7.11], [4.54, 11.65, 8.77], [2.27, 13.13, 9.54], [2.27, 16.0, 9.55], [4.54, 14.56, 10.35], [0.0, 11.65, 12.06], [2.27, 14.56, 12.06], [0.0, 14.56, 13.74], [2.27, 16.02, 14.58], [2.27, 13.11, 14.58], [0.0, 17.47, 15.42], [4.58, 14.54, 17.07], [2.24, 11.61, 17.18], [4.42, 11.7, 18.97], [2.18, 13.24, 19.53], [2.22, 15.97, 19.42], [4.46, 14.73, 20.36], [2.0, 2.05, 33.38], [4.29, 1.25, 33.44], [1.93, 17.34, 32.8], [4.26, 3.38, 32.6], [3.32, 1.15, 31.33], [1.1, 2.04, 31.34], [3.35, 3.39, 30.53], [1.03, 17.39, 30.46], [1.99, 2.1, 29.22], [4.2, 1.21, 29.18], [1.92, 17.33, 28.37], [4.26, 3.33, 28.32], [3.3, 1.15, 27.07], [1.1, 2.04, 27.03], [3.35, 3.39, 26.21], [1.02, 17.38, 26.15], [1.98, 2.08, 24.9], [4.18, 1.2, 24.84], [1.89, 17.33, 24.0], [4.21, 3.33, 24.02], [3.27, 1.18, 22.73], [1.06, 2.0, 22.63], [3.14, 3.45, 21.97], [0.93, 17.31, 21.85], [2.0, 15.15, 33.38], [4.29, 14.35, 33.44], [1.93, 12.97, 32.8], [4.26, 16.49, 32.6], [3.32, 14.26, 31.33], [1.1, 15.15, 31.34], [3.35, 16.5, 30.53], [1.03, 13.02, 30.46], [1.99, 15.2, 29.22], [4.2, 14.32, 29.18], [1.92, 12.96, 28.37], [4.26, 16.44, 28.32], [3.3, 14.25, 27.07], [1.1, 15.14, 27.03], [3.36, 16.5, 26.2], [1.04, 13.01, 26.16], [2.0, 15.21, 24.9], [4.21, 14.32, 24.86], [1.93, 12.93, 24.03], [4.22, 16.45, 23.98], [3.28, 14.28, 22.78], [1.12, 15.12, 22.65], [3.21, 16.52, 21.86], [1.02, 12.91, 21.93], [2.0, 10.78, 33.38], [4.29, 9.98, 33.44], [1.93, 8.6, 32.8], [4.26, 12.12, 32.6], [3.32, 9.89, 31.33], [1.1, 10.78, 31.34], [3.35, 12.13, 30.53], [1.03, 8.65, 30.46], [1.99, 10.83, 29.22], [4.2, 9.95, 29.18], [1.92, 8.59, 28.37], [4.26, 12.07, 28.32], [3.3, 9.89, 27.07], [1.1, 10.78, 27.03], [3.37, 12.13, 26.21], [1.04, 8.64, 26.17], [2.01, 10.82, 24.92], [4.21, 9.95, 24.86], [1.96, 8.59, 24.07], [4.25, 12.08, 24.02], [3.34, 9.91, 22.76], [1.09, 10.74, 22.68], [3.33, 12.16, 21.87], [1.1, 8.56, 21.98], [2.0, 6.42, 33.38], [4.29, 5.62, 33.44], [1.93, 4.23, 32.8], [4.26, 7.75, 32.6], [3.32, 5.52, 31.33], [1.1, 6.41, 31.34], [3.35, 7.76, 30.53], [1.03, 4.28, 30.46], [1.99, 6.46, 29.22], [4.2, 5.58, 29.18], [1.92, 4.22, 28.37], [4.26, 7.7, 28.32], [3.3, 5.52, 27.07], [1.1, 6.41, 27.03], [3.37, 7.76, 26.22], [1.02, 4.26, 26.18], [1.99, 6.46, 24.93], [4.2, 5.57, 24.87], [1.88, 4.23, 24.07], [4.28, 7.71, 24.04], [3.28, 5.56, 22.8], [1.07, 6.38, 22.62], [3.31, 7.73, 21.97], [0.94, 4.24, 21.98]], "largest_force_eV_per_A": 0.023}, "run_times": ["structure search with the learned potential PET-MAD and D3 (150 atoms): 256 s on 16 vCPUs (AMD EPYC).", "r²SCAN+rVV10 relaxation of a slab in our DFT code, 5 runs (54 to 150 atoms): 86 to 809 s each on 16 vCPUs (AMD EPYC).", "r²SCAN+rVV10 single point of a slab in our DFT code, 5 runs (54 to 150 atoms): 81 to 421 s each on 16 vCPUs (AMD EPYC, Intel Xeon)."]}